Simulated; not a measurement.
{"formula": "Y2Rh2Ir3B4", "space_group": "Fmmm", "property": "electric field gradients and quadrupole couplings", "method": {"name": "r²SCAN", "program": "dft", "known_error": "These runs use's own PAW data, which differ from the ground state's."}, "notes": ["The gradients are for atoms at rest. Vzz is the tensor's principal value of largest size. A coupling is the size of eQVzz/h, for the isotope's tabulated quadrupole moment Q (Stone, IAEA, INDC(NDS)-0833, 2021). A site's number counts its element's sites in the structure's order.", "Spin–orbit coupling is left out, which can move the gradients at and beside Ir. In our tests it moved some heavy elements' by next to nothing, and Bi's in Bi₂Se₃ by over half."], "caution": "Some of these results are doubtful; see the notes after them.", "structure": {"cell": {"a": 5.466, "b": 9.699, "c": 11.32}, "sites": [["Y", "8i", 0, 0, 0.3592], ["Rh", "8f", 0.25, 0.25, 0.25], ["Ir", "4a", 0, 0, 0], ["Ir", "8e", 0.25, 0.25, 0], ["B", "16m", 0, 0.1571, 0.1325]], "relaxed_in": "r²SCAN", "starting_structure": "a calculated one from the Open Quantum Materials Database"}, "values": {"sites": {"Y": {"Vzz_1e21_V_per_m2": 6.15, "asymmetry": 1.0}, "Rh": {"Vzz_1e21_V_per_m2": -3.74, "asymmetry": 0.69}, "Ir1": {"Vzz_1e21_V_per_m2": 14.8, "asymmetry": 0.82, "Vzz_axis": "along a", "isotope": "191Ir", "quadrupole_coupling_size_MHz": 291, "highest_NQR_line_MHz": 161}, "Ir2": {"Vzz_1e21_V_per_m2": -10.3, "asymmetry": 0.75, "Vzz_axis": "along a", "isotope": "191Ir", "quadrupole_coupling_size_MHz": 204, "highest_NQR_line_MHz": 111}, "B": {"Vzz_1e21_V_per_m2": 0.71, "asymmetry": 0.92, "isotope": "11B", "quadrupole_coupling_size_MHz": 0.696, "highest_NQR_line_MHz": 0.394}}}, "ground_state": {"method": "r²SCAN", "program": "dft", "energy_above_hull_meV_per_atom": 51, "magnetic_order": "none"}, "notes_on_the_results": {"notes": ["By Löwdin's projections in the DFT code, Ir1's d orbitals hold 7.84 electrons, and dxy + dx²−y² − (dxz + dyz)/2 − dz² is −0.26, with z along the axis of Vzz; Ir2's d orbitals hold 7.86 electrons, and dxy + dx²−y² − (dxz + dyz)/2 − dz² is +0.06, with z along the axis of Vzz. These counts move charge from anions to cations, so they compare only between sites with like neighbours, and to about 0.03 electron. A positive imbalance makes Vzz more positive, but uneven p orbitals, which aren't counted, often outweigh it.", "The gradient at Ir1 and Ir2 is less sure than the known error says.", "At Y, Rh and B, a coarser mesh of k-points may change the gradient by up to a quarter, or by 0.04 × 10²¹ V/m² where it is small.", "Where the asymmetry is near 1, Vzz's sign and axis say little.", "The remaining notes are on the crystal's structure and ground state.", "The crystal lies 51 meV per atom above another structure of this formula, one from OQMD in space group Fmmm too but with its atoms arranged differently."]}, "run_times": {"this_property": ["r²SCAN single point with electric field gradients (11 atoms, 1,372 k-points): 1.7 min on 4 vCPUs (Intel Xeon).", "r²SCAN single point with electric field gradients on a coarser k-mesh as a check (11 atoms, 9×9×9 k-mesh): 58 s on 4 vCPUs (Intel Xeon).", "r²SCAN single point (11 atoms, 9×9×9 k-mesh): 7 s on 16 vCPUs (AMD EPYC).", "Together these used 12 vCPU-minutes."]}}